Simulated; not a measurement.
{"formula": "Cs2TeI6", "space_group": "Fm-3m", "property": "the band gap in LAK, TASK, mTASK or HLE17, semilocal stand-ins for a hybrid", "method": {"name": "a meta-GGA made for gaps, starting from the crystal as relaxed in r²SCAN+rVV10", "program": "VASP 6.6.1", "settings": {"functional": "TASK"}, "run_in": "TASK", "in_general": "Each meta-GGA is self-consistent on the ground state's structure and magnetic order, without spin–orbit coupling. In our tests against measured gaps, mean errors for s–p semiconductors and wide-gap insulators were: TASK +0.1 and −0.5 eV, mTASK +0.4 and +0.5, LAK −0.2 and −2.4, HLE17 −0.3 and −1.7, and r²SCAN −0.6 and −2.5. All were low for oxides with empty d shells, and TASK averaged −0.7 in oxides and fluorides. VASP gives the levels, and our own scripts find the band edges. Any check in GPAW calls Libxc through a wrapper of our own for LAK and HLE17, and makes some of its PAW files afresh."}, "values": {"band_gap_in_TASK_in_eV": 1.89, "excess_of_the_least_direct_gap_over_the_band_gap_in_TASK_in_eV": 0.31}, "structure": {"cell": {"a": 11.683}, "sites": [["Cs", "8c", 0.25, 0.25, 0.25], ["Te", "4a", 0, 0, 0], ["I", "24e", 0.252, 0, 0]], "relaxed_in": "r²SCAN+rVV10", "starting_structure": "a calculated one from the Materials Project"}, "notes_on_the_results": {"notes": ["Band gap in TASK, by VASP, on the structure that r²SCAN+rVV10 gave: 1.89 eV, indirect, from W to L. The least direct gap is 2.20 eV, at L.", "Band gap in r²SCAN+rVV10 itself, by our DFT code in the ground state: 1.46 eV, indirect, from Γ to L."]}, "run_times": {"this_calculation": ["VASP, TASK ground state and band-edge search (9 atoms, 3×3×3 k-mesh): 2.3 min on 16 vCPUs (Intel Xeon)."]}}